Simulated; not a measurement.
{"formula": "YAg5Zn7", "space_group": "Imm2", "property": "orbital make-up of the electronic states", "method": {"name": "r²SCAN, with Löwdin's projections of the states", "program": "our DFT code", "known_error": "In our tests on 61 crystals, our DFT code and VASP agreed within 0.05 eV on a centre and 1 point on a share nine times in ten, but another choice of orbitals often changes a share by 10 to 60% of itself, and typically moves a centre by 0.1 eV, or by 0.3 for an early metal's d and 0.7 for a metal's p."}, "notes": ["Our DFT code projects the states on free atoms' orbitals, made orthogonal by Löwdin's method, and our own script averages over energy, so counts and shares are approximate.", "A shell's centre is the mean energy of the middle 80% of its filled states, over all its element's atoms, and its marks are the means around their 10% and 90% points. Its count includes its share of the bonds, so a formally empty shell has one too.", "In our tests against measurement (in arXiv:1505.05245 and arXiv:2007.11150), r²SCAN put the d states of Zn and Cd 1.6 to 3.2 eV too high.", "Energies are from the Fermi level, and states are counted down to −12 eV, or −17 for Y 4d and Zn 3d. A shell may have gaps between its marks, so its centre is a mean and needn't be a level. Weight in a distant band can pull a mark far out, and the centre too.", "Densities of states are of both spins, and are converged to about 5%, except beside narrow peaks and in dips. Those at the Fermi level are averaged over about 0.1 eV, so beside a steep edge they take in its tail.", "The d shell of Y is wide enough to take in part of the neighbours' states, so its weight in the filled states and at the Fermi level can be too high."], "caution": "Some of these results are doubtful; see the notes after them.", "values": {"filled_shells": {"Y 4d": {"electrons_per_atom": 2.5, "centre_eV": -2.02, "lower_mark_eV": -6.3, "upper_mark_eV": -0.2}, "Ag 4d": {"electrons_per_atom": 9.8, "centre_eV": -5.29, "lower_mark_eV": -6.8, "upper_mark_eV": -4.1}, "Zn 3d": {"electrons_per_atom": 10.0, "centre_eV": -7.52, "lower_mark_eV": -8.0, "upper_mark_eV": -6.8}}, "states_at_the_fermi_level_per_eV_per_atom": 0.41, "mean_states_per_eV_per_atom_in_ranges_from_the_fermi_level": {"−1.5 to 0 eV": 0.36, "−0.3 to 0 eV": 0.38, "0 to 0.3 eV": 0.41, "0 to 1.5 eV": 0.32}, "shares_at_the_fermi_level_percent": {"Y 4d": 32, "Ag 4d": 5, "Zn 3d": 1, "the rest": 62}, "states_at_the_fermi_level_per_eV_per_atom_of_its_element": {"Y 4d": 1.7, "Ag 4d": 0.056, "Zn 3d": 0.007}}, "structure": {"cell": {"a": 5.487, "b": 9.01, "c": 8.961}, "sites": [["Y", "2a", 0, 0, 0], ["Ag", "2b", 0, 0.5, 0.3024], ["Ag", "8e", 0.247, 0.2635, 0.7592], ["Zn", "2a", 0, 0, 0.3628], ["Zn", "2a", 0, 0, 0.6524], ["Zn", "2b", 0, 0.5, 0.6756], ["Zn", "4d", 0, 0.2686, 0.5055], ["Zn", "4d", 0, 0.3556, 0.0171]], "relaxed_in": "r²SCAN", "starting_structure": "a guess, made by putting other elements into a known structure and scaling its cell"}, "ground_state": {"method": "r²SCAN", "program": "our DFT code", "energy_above_hull_meV_per_atom": 101, "magnetic_order": "none"}, "notes_on_the_results": {"notes": ["Within 1.5 eV of the Fermi level the density of states, per eV and atom and averaged over about 0.1 eV, is highest (0.46) at −0.45 eV. It stays above half of that from −1.78 to +1.48 eV, which reaches beyond those 1.5 eV. Within 1.5 eV of the Fermi level it is lowest (0.23) at the upper end of that range.", "The rest of the states lies in shells that aren't named, such as most elements' outer s, or in no orbital, as between the atoms. At the Fermi level it is so large that the named shells are a poor description. Most metals' empty p shells aren't projected on, so their neighbours' counts and shares take in part of that weight.", "The remaining notes are on the crystal's structure and ground state.", "The crystal's relaxation moved far from the starting structure."]}, "run_times": {"this_property": ["Our DFT code, r²SCAN single point with density of states (13 atoms, 8×8×8 k-mesh, 14×14×14 k-mesh for the density of states): 2.4 min on 16 vCPUs (AMD EPYC)."]}}